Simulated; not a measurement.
{"material": "amorphous Si₇₀Al₃₀ oxynitride with 20% N", "family": "silicate glasses and oxynitrides", "design": {"base": "Si", "second": "Al", "second_percent": 30, "third": null, "third_percent": 0, "fourth": null, "fourth_percent": 0, "nitrogen": 20}, "nominal_atomic_percent": {"Al": 11.19, "N": 12.54, "O": 50.17, "Si": 26.1}, "method": "One cell of this glass, which learned potentials quenched from the melt and DFT then relaxed. One cell's values scatter about the glass's. Springs kept the hot anions from pairing. So fast a quench leaves more disorder than a real glass has, and the composition may really crystallise or unmix. VASP then calculated the cells in r²SCAN+rVV10 at one k-point, without spin. A cell counts as relaxed if no force is over 0.15 eV/Å. A learned potential proposes how the ions follow a strain or a field, and directions in which it slides are pinned. That can leave one cell's modulus a fifth too high. The moduli are Voigt's averages, an upper bound. Neighbours are counted within 1.32 times the cation's usual distance to its three nearest anions, and their means are over the cations. The mean bond length averages each kind of bond's median. The formation energy is from the elements' crystals and molecules, whose runs had their own cutoff and k-meshes, with no correction. The electrons' responses are plain r²SCAN's. The spectrum is of independent electrons on a finer mesh, with the empty bands raised by HSE06's shift. Tauc's line is fitted where α is 30,000 to 200,000 per cm, and no gap is given where it ends well below the cells' lowest transitions. The index is at 633 nm, from ε∞ in a finite field, with that spectrum's dispersion.", "check_against_measurements": {"summary": "Against measurements on dense films and bulk glasses of oxides and oxynitrides, this method's mean error, and its root-mean-square error in a change, were: density 1% low and 5% (45 cases); Young's modulus 18% low and 21% (29 cases); index 1% high and 3% (34 cases); dielectric constant κ 3% low and 37% (76 cases); Tauc gap 13% low and 23% (31 cases, and 1 with no value). Over amorphous materials of all sorts, they were 1% high and 2% for 50 bond lengths, and 1% high and 13% for 53 coordination numbers. No formation energy or thermal conductivity was compared.", "properties": {"density": {"bar": "met", "least_change_taken_as_resolved": "12%"}, "Young's modulus": {"bar": "missed, with an error in a change of 21% (23% among films), against a bar of 11% and 64% for predicting no change", "least_change_taken_as_resolved": "26%"}, "refractive index": {"bar": "missed, with an error in a change of 4.1% among films, against a bar of 3.5% and 19% for predicting no change", "least_change_taken_as_resolved": "7%"}, "dielectric constant κ": {"bar": "missed, with an error in a change of 37% (45% among films), against a bar of 15% and 90% for predicting no change", "least_change_taken_as_resolved": "57%"}, "Tauc gap": {"bar": "missed, with an error in a change of 23%, against a bar of 9% and 39% for predicting no change", "least_change_taken_as_resolved": "26%"}, "mean bond length": {"bar": "missed, with an error in a change of 2.7% among films, against a bar of 2% and 22% for predicting no change", "least_change_taken_as_resolved": "4%"}, "mean coordination number": {"bar": "missed, with an error in a change of 13% (15% among films), against a bar of 10% and 69% for predicting no change", "least_change_taken_as_resolved": "17%"}}}, "atoms_in_the_cell": {"Al": 11, "N": 13, "O": 51, "Si": 27}, "density_g_per_cm3": 2.564, "youngs_modulus_gpa": 103.269, "mean_coordination": 4.053, "mean_bond_length_angstrom": 1.699, "formation_energy_ev_per_atom": -2.536, "static_dielectric_constant": 5.951, "refractive_index": 1.614, "tauc_gap_ev": 6.206, "bulk_modulus_gpa": 60.763, "shear_modulus_gpa": 42.437, "electronic_dielectric_constant": 2.567, "hse06_gap_between_levels_at_gamma_ev": 4.985, "failures": [], "structure_from_the_learned_potential": {"cubic_cell_side_angstrom": 11.054, "positions_angstrom": {"Al": [[4.653, 6.575, 9.374], [3.15, 9.399, 9.626], [0.65, 8.64, 2.361], [9.539, 0.946, 10.83], [3.366, 4.532, 4.434], [9.411, 4.363, 3.579], [2.876, 5.667, 6.798], [9.675, 6.047, 6.111], [8.459, 3.115, 6.509], [4.014, 10.101, 4.526], [4.226, 1.795, 2.71]], "N": [[1.593, 4.598, 3.987], [9.958, 9.386, 2.462], [3.891, 8.839, 3.176], [1.476, 7.385, 3.392], [3.8, 0.098, 9.534], [8.379, 3.252, 2.554], [10.571, 1.464, 9.373], [10.932, 4.216, 9.638], [3.697, 6.37, 5.025], [1.646, 1.977, 5.215], [9.911, 5.493, 7.787], [8.754, 4.57, 5.302], [4.097, 5.338, 10.716]], "O": [[6.366, 4.404, 3.795], [3.708, 1.571, 7.152], [7.594, 9.739, 6.59], [3.286, 0.499, 3.696], [5.637, 10.521, 4.906], [8.468, 0.135, 8.75], [6.243, 6.871, 9.98], [5.685, 3.098, 10.233], [8.609, 3.174, 8.379], [1.505, 2.702, 7.969], [6.064, 1.393, 8.564], [9.459, 10.022, 10.716], [1.765, 5.648, 8.043], [1.448, 9.268, 9.907], [8.181, 8.312, 9.21], [5.143, 10.38, 7.441], [9.915, 9.359, 7.737], [6.063, 0.469, 11.013], [5.963, 1.964, 2.512], [3.957, 0.309, 1.479], [0.258, 6.27, 5.549], [10.122, 1.369, 1.32], [9.349, 1.622, 6.668], [8.452, 5.565, 10.031], [3.09, 4.004, 6.235], [0.577, 10.963, 3.836], [1.808, 9.728, 1.67], [1.669, 2.446, 10.674], [5.354, 8.294, 6.092], [9.811, 9.804, 5.174], [3.649, 6.22, 2.301], [2.219, 7.182, 0.287], [6.753, 3.307, 6.222], [8.065, 1.884, 10.582], [9.075, 0.717, 3.592], [0.179, 6.972, 9.539], [4.105, 9.392, 0.317], [3.933, 3.134, 3.742], [8.333, 7.755, 0.595], [6.446, 5.981, 5.788], [1.852, 4.704, 1.052], [3.832, 2.965, 1.023], [8.816, 7.525, 6.001], [1.711, 2.362, 2.347], [6.106, 4.355, 1.348], [2.556, 10.248, 5.567], [10.971, 8.058, 0.721], [10.312, 5.757, 3.155], [3.744, 7.963, 9.018], [4.488, 6.089, 7.498], [10.595, 2.887, 3.566]], "Si": [[0.676, 2.713, 9.399], [0.63, 6.018, 3.995], [1.905, 0.363, 4.665], [6.555, 1.742, 10.084], [4.649, 0.681, 8.152], [10.046, 10.483, 3.755], [4.968, 4.017, 0.273], [4.564, 10.995, 11.017], [2.172, 3.126, 0.981], [0.312, 5.62, 8.659], [3.378, 9.752, 1.825], [1.204, 2.988, 3.816], [5.081, 6.738, 6.079], [7.782, 7.068, 10.222], [9.016, 9.67, 9.046], [2.978, 5.872, 0.829], [2.475, 2.522, 6.672], [1.007, 7.884, 10.535], [9.324, 1.48, 8.263], [9.049, 9.041, 6.348], [6.036, 9.772, 6.255], [6.689, 3.391, 2.537], [9.309, 4.564, 9.06], [3.183, 7.296, 3.487], [9.503, 8.826, 0.945], [9.455, 1.969, 2.638], [6.991, 4.569, 5.251]]}}, "structure_relaxed_by_dft": {"cubic_cell_side_angstrom": 10.997, "positions_angstrom": {"Al": [[4.529, 6.543, 9.214], [3.059, 9.407, 9.548], [0.617, 8.669, 2.412], [9.548, 0.896, 10.776], [3.403, 4.485, 4.425], [9.366, 4.356, 3.674], [2.472, 5.711, 6.671], [9.884, 5.912, 6.082], [8.303, 3.061, 6.512], [4.049, 9.977, 4.539], [4.264, 1.77, 2.701]], "N": [[1.664, 4.551, 3.835], [9.826, 9.348, 2.49], [3.924, 8.798, 3.112], [1.49, 7.384, 3.391], [3.756, 0.147, 9.447], [8.373, 3.364, 2.508], [10.523, 1.347, 9.269], [10.829, 4.096, 9.681], [3.666, 6.323, 4.87], [1.636, 1.941, 5.158], [9.94, 5.396, 7.778], [8.711, 4.529, 5.39], [4.05, 5.297, 10.581]], "O": [[6.384, 4.485, 3.822], [3.708, 1.588, 7.063], [7.512, 9.3, 6.576], [3.304, 0.444, 3.671], [5.675, 10.501, 4.891], [8.353, 0.062, 8.653], [6.153, 6.813, 9.807], [5.76, 3.115, 10.232], [8.535, 3.104, 8.354], [1.455, 2.659, 7.899], [6.04, 1.454, 8.505], [9.387, 9.946, 10.666], [1.818, 5.553, 8.245], [1.357, 9.252, 9.857], [8.159, 8.205, 9.145], [5.206, 10.346, 7.429], [9.902, 9.289, 7.707], [6.04, 0.44, 10.92], [5.992, 2.03, 2.482], [3.956, 0.354, 1.453], [0.777, 6.071, 5.763], [10.149, 1.437, 1.277], [9.202, 1.57, 6.604], [8.358, 5.485, 9.959], [2.958, 4.036, 6.19], [0.565, 10.842, 3.819], [1.781, 9.72, 1.676], [1.698, 2.349, 10.578], [5.069, 8.33, 5.936], [9.62, 9.953, 5.197], [3.622, 6.189, 2.188], [2.182, 7.16, 0.254], [6.617, 3.394, 6.254], [8.074, 1.809, 10.527], [9.012, 0.811, 3.508], [0.082, 6.912, 9.578], [4.026, 9.382, 0.283], [3.957, 3.064, 3.775], [8.236, 7.685, 0.585], [6.377, 6.084, 5.837], [1.809, 4.649, 0.959], [3.842, 2.976, 1.01], [9.233, 7.458, 5.805], [1.735, 2.295, 2.297], [6.043, 4.454, 1.376], [2.558, 10.146, 5.544], [10.888, 8.029, 0.786], [10.258, 5.832, 3.628], [3.69, 7.996, 8.929], [4.238, 6.104, 7.373], [10.569, 2.93, 3.521]], "Si": [[0.658, 2.62, 9.342], [0.813, 5.984, 4.066], [1.913, 0.32, 4.632], [6.558, 1.73, 10.032], [4.642, 0.71, 8.083], [9.932, 10.495, 3.739], [4.962, 4.045, 0.257], [4.522, 10.963, 10.921], [2.18, 3.075, 0.929], [0.327, 5.526, 8.769], [3.355, 9.749, 1.819], [1.244, 2.948, 3.748], [4.909, 6.731, 6.011], [7.684, 6.985, 10.141], [8.958, 9.576, 8.992], [2.933, 5.828, 0.741], [2.445, 2.519, 6.614], [0.946, 7.864, 10.508], [9.239, 1.4, 8.199], [9.082, 8.941, 6.301], [6.005, 9.671, 6.218], [6.674, 3.485, 2.537], [9.252, 4.479, 9.026], [3.214, 7.258, 3.384], [9.396, 8.762, 0.97], [9.428, 2.054, 2.56], [6.949, 4.665, 5.312]]}}, "run_times": ["melt and quench on the learned potential PET-MAD-S 1.6 (with VASP's single points, to correct its pressure), 6 runs (99 to 102 atoms): 4,053 to 7,033 s each on 4 vCPUs (AMD EPYC).", "r²SCAN+rVV10 relaxation in VASP, 6 runs (99 to 102 atoms): 132 to 556 s each on 16 vCPUs (AMD EPYC, Intel Xeon).", "r²SCAN response to a field in VASP, 4 runs (99 to 102 atoms): 848 to 1,793 s each on 16 vCPUs (AMD EPYC, Intel Xeon).", "r²SCAN response to a field in VASP (again, by damped steps, as the Born charges had missed their sum rule), 2 runs (102 atoms): 1,173 to 4,031 s each on 16 vCPUs (AMD EPYC).", "r²SCAN+rVV10 force constants in VASP, 4 runs (99 to 102 atoms): 459 to 574 s each on 16 vCPUs (AMD EPYC, Intel Xeon).", "r²SCAN+rVV10 elastic constants in VASP, 6 runs (99 to 102 atoms): 558 to 1,113 s each on 16 vCPUs (AMD EPYC, Intel Xeon).", "HSE06 levels in VASP, 4 runs (99 to 102 atoms): 126 to 255 s each on 16 vCPUs (AMD EPYC).", "r²SCAN optical spectrum in VASP, 4 runs (99 to 102 atoms): 358 to 476 s each on 16 vCPUs (AMD EPYC, Intel Xeon)."]}